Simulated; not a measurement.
{"material": "β-Al₀.₅Ga₁.₅O₃/β-Al₀.₂₅In₀.₂₅Ga₁.₅O₃ on β-Ga₂O₃(−201)", "family": "junctions of β-Ga₂O₃'s alloys", "design": {"substrate": "beta-Ga2O3", "face": "-201", "first": "beta-Al0.5Ga1.5O3", "second": "beta-Al0.25In0.25Ga1.5O3"}, "junction": "β-Al₀.₅Ga₁.₅O₃/β-Al₀.₂₅In₀.₂₅Ga₁.₅O₃ on β-Ga₂O₃(−201)", "structure": "β-gallia", "substrate": "β-Ga₂O₃", "face": "(−201)", "method": {"program": "dft", "version": "0.2.0 for most permittivities and relaxations of superlattices", "settings": "PAW at 520 eV. Each layer is relaxed in r²SCAN as a strained bulk crystal. Its band edges are those of a dielectric-dependent hybrid, which is PBE0 with its share of exact exchange set once to the inverse of the layer's electronic permittivity in r²SCAN. r²SCAN adds the shifts from a finer k-mesh and from spin–orbit coupling. The potentials at the atoms of an r²SCAN superlattice line up the two layers, whose middles are held while the interfaces relax, and the barriers are the mean of its two interfaces'."}, "check_against_measurements": {"summary": "The barrier for electrons was compared with 10 measured junctions of β-(Al,Ga)₂O₃ on β-Ga₂O₃ (Bhuiyan et al., 2020, 2021 and 2023; Wakabayashi et al., 2018), each a valence offset from photoemission plus measured gaps, with up to 52% Al, which was rounded to eighths. Its mean error was 0.07 eV in a value and 0.12 eV in a change between two junctions, but nine of the ten come from one laboratory and are uncertain by 0.15 to 0.2 eV, and four are on (100), which isn't offered here since its calculated value depends by up to 0.2 eV on where the alloy's cell is cut. The barrier for holes, on which the type of alignment rests, failed its check, and the face's effect, alloys with In or more Al, other substrates and the gaps are unchecked.", "properties": {"barrier for electrons": {"bar": "met", "least_change_taken_as_resolved": "0.2 eV"}}, "failed": {"barrier for holes": "an error in a change of 0.133 eV, against a bar of 0.06 and 0.125 for predicting no change"}}, "warnings": "An alloy is one small ordered cell, the interfaces are undoped, and the atoms don't vibrate. Whether a layer could be grown, or would relax its strain, separate or take another structure, is untested.", "definitions": "The barrier for electrons is the second layer's conduction edge less the first's, and that for holes is the first's valence edge less the second's. Of the four methods, the last is the result, and the only one that the check against measurements speaks of. The substrate only sets the lattice in the plane. Strain is positive under tension, against a lattice that in an alloy is interpolated linearly between calculated ones.", "barriers_from_the_first_layer_into_the_second_eV": {"r²SCAN": {"electrons": -0.22, "holes": -0.032}, "HSE06": {"electrons": -0.221, "holes": -0.038}, "dielectric-dependent hybrid": {"electrons": -0.257, "holes": -0.101}, "that hybrid with spin–orbit coupling": {"electrons": -0.257, "holes": -0.101}}, "calculated_alignment": "straddling (type I)", "layers": [{"material": "β-Al₀.₅Ga₁.₅O₃", "is_an_ordered_model_of_an_alloy": true, "strains_along_the_cell_vectors_in_the_plane_percent": [0.95, 1.06], "principal_strains_in_the_plane_percent": [0.95, 1.06], "strain_along_the_growth_percent": -0.75, "mean_bonds_A": {"Al–O": 1.952, "Ga–O": 2.0, "Ga–O in tetrahedra": 1.849}, "electronic_permittivity_r2scan": 3.57, "share_of_exact_exchange": 0.28, "orbitals_of_the_edges_r2scan": {"valence": {"O 2p": 0.984, "Ga 3d": 0.01}, "conduction": {"O 2s": 0.305, "O 2p": 0.045, "Al 3s": 0.078, "Ga 4s": 0.562, "Ga 4p": 0.009}}, "gap_eV": {"r²SCAN": 3.244, "HSE06": 4.371, "dielectric-dependent hybrid": 5.409, "that hybrid with spin–orbit coupling": 5.409}, "structure_before_relaxing_A": {"symbols": ["O", "O", "O", "O", "O", "O", "O", "O", "O", "O", "O", "O", "Al", "Ga", "Al", "Ga", "Ga", "Ga", "Ga", "Ga"], "cell": [[14.736743, 0.0, 0.0], [0.0, 3.039, 0.0], [3.377972, 0.0, 4.624077]], "positions": [[3.282477, 0.0, 1.003425], [10.650848, 1.5195, 1.003425], [13.048335, 0.0, 1.017297], [5.679963, 1.5195, 1.017297], [8.204587, 0.0, 1.22538], [15.572959, 1.5195, 1.22538], [9.910128, 0.0, 3.398696], [2.541756, 1.5195, 3.398696], [5.066381, 0.0, 3.60678], [12.434753, 1.5195, 3.60678], [14.832239, 0.0, 3.620652], [7.463867, 1.5195, 3.620652], [5.030761, 0.0, 0.027744], [12.399132, 1.5195, 0.027744], [13.083955, 0.0, 4.596332], [5.715583, 1.5195, 4.596332], [14.710956, 0.0, 1.78027], [7.342584, 1.5195, 1.78027], [3.40376, 0.0, 2.843807], [10.772131, 1.5195, 2.843807]]}, "structure_after_relaxing_A": {"symbols": ["O", "O", "O", "O", "O", "O", "O", "O", "O", "O", "O", "O", "Al", "Ga", "Al", "Ga", "Ga", "Ga", "Ga", "Ga"], "cell": [[14.736743, 0.0, 0.0], [0.0, 3.039, 0.0], [3.438344, 0.0, 4.616815]], "positions": [[3.378862, -0.0, 0.982559], [10.616387, 1.5195, 1.002012], [13.048662, 0.0, 1.018522], [5.714154, 1.5195, 0.951101], [8.254055, -0.0, 1.183468], [15.601822, 1.5195, 1.215454], [9.921033, 0.0, 3.433347], [2.573265, 1.5195, 3.401361], [5.126425, -0.0, 3.598293], [12.460933, 1.5195, 3.665714], [14.796225, 0.0, 3.634257], [7.5587, 1.5195, 3.614803], [5.054068, 0.0, 0.006472], [12.36268, 1.5195, 0.022532], [13.121019, -0.0, 4.610343], [5.812408, 1.5195, 4.594283], [14.721225, 0.0, 1.770674], [7.374949, 1.5195, 1.746745], [3.453862, -0.0, 2.846142], [10.800138, 1.5195, 2.87007]]}}, {"material": "β-Al₀.₂₅In₀.₂₅Ga₁.₅O₃", "is_an_ordered_model_of_an_alloy": true, "strains_along_the_cell_vectors_in_the_plane_percent": [-1.28, -1.01], "principal_strains_in_the_plane_percent": [-1.28, -1.01], "strain_along_the_growth_percent": 1.0, "mean_bonds_A": {"In–O": 2.131, "Al–O": 1.944, "Ga–O": 2.0, "Ga–O in tetrahedra": 1.842}, "electronic_permittivity_r2scan": 3.69, "share_of_exact_exchange": 0.271, "orbitals_of_the_edges_r2scan": {"valence": {"O 2p": 0.982, "Ga 4p": 0.007, "Ga 3d": 0.006}, "conduction": {"O 2s": 0.305, "O 2p": 0.037, "In 5s": 0.121, "Al 3s": 0.037, "Ga 4s": 0.483, "Ga 4p": 0.015}}, "gap_eV": {"r²SCAN": 2.991, "HSE06": 4.112, "dielectric-dependent hybrid": 5.05, "that hybrid with spin–orbit coupling": 5.051}, "structure_before_relaxing_A": {"symbols": ["O", "O", "O", "O", "O", "O", "O", "O", "O", "O", "O", "O", "In", "Al", "Ga", "Ga", "Ga", "Ga", "Ga", "Ga"], "cell": [[14.736743, 0.0, 0.0], [0.0, 3.039, 0.0], [3.472032, 0.0, 4.743483]], "positions": [[3.302887, 0.0, 1.029336], [10.671259, 1.5195, 1.029336], [13.069028, 0.0, 1.043566], [5.700656, 1.5195, 1.043566], [8.229513, 0.0, 1.257023], [15.597885, 1.5195, 1.257023], [9.979262, 0.0, 3.48646], [2.61089, 1.5195, 3.48646], [5.139747, 0.0, 3.699917], [12.508119, 1.5195, 3.699917], [14.905888, 0.0, 3.714148], [7.537516, 1.5195, 3.714148], [5.031325, 0.0, 0.028461], [12.399697, 1.5195, 0.028461], [13.17745, 0.0, 4.715023], [5.809078, 1.5195, 4.715023], [14.747169, 0.0, 1.826241], [7.378797, 1.5195, 1.826241], [3.461606, 0.0, 2.917242], [10.829978, 1.5195, 2.917242]]}, "structure_after_relaxing_A": {"symbols": ["O", "O", "O", "O", "O", "O", "O", "O", "O", "O", "O", "O", "In", "Al", "Ga", "Ga", "Ga", "Ga", "Ga", "Ga"], "cell": [[14.736743, 0.0, 0.0], [0.0, 3.039, 0.0], [3.438951, 0.0, 4.758218]], "positions": [[3.142966, 0.0, 1.082797], [10.761556, 1.5195, 0.967357], [13.022119, 0.0, 0.982938], [5.770887, 1.5195, 1.218774], [8.31709, 0.0, 1.245027], [15.487959, 1.5195, 1.294077], [10.131412, 0.0, 3.400973], [2.50077, 1.5195, 3.550565], [4.975106, 0.0, 3.77176], [12.589579, 1.5195, 3.683745], [14.933724, 0.0, 3.734277], [7.403017, 1.5195, 3.688176], [5.056869, 0.0, 0.00844], [12.40517, 1.5195, -0.012486], [13.216237, 0.0, 4.727963], [5.628501, 1.5195, 4.768727], [14.64054, 0.0, 1.871549], [7.462175, 1.5195, 1.839308], [3.332753, 0.0, 2.942652], [10.978513, 1.5195, 2.815558]]}}], "superlattice": {"thicknesses_A": {"β-Al₀.₂₅In₀.₂₅Ga₁.₅O₃": 14.3, "β-Al₀.₅Ga₁.₅O₃": 13.9}, "atoms_held": [1, 4, 7, 10, 13, 16, 19, 22, 25, 28, 31, 34, 37, 40, 43, 46, 49, 52, 55, 58, 61, 64, 67, 70, 73, 76, 79, 82, 85, 88, 91, 94, 97, 100, 103, 106, 109, 112, 115, 118], "structure_before_relaxing_A": {"symbols": ["O", "O", "O", "O", "O", "O", "O", "O", "O", "O", "O", "O", "O", "O", "O", "O", "O", "O", "O", "O", "O", "O", "O", "O", "O", "O", "O", "O", "O", "O", "O", "O", "O", "O", "O", "O", "In", "In", "In", "Al", "Al", "Al", "Ga", "Ga", "Ga", "Ga", "Ga", "Ga", "Ga", "Ga", "Ga", "Ga", "Ga", "Ga", "Ga", "Ga", "Ga", "Ga", "Ga", "Ga", "O", "O", "O", "O", "O", "O", "O", "O", "O", "O", "O", "O", "O", "O", "O", "O", "O", "O", "O", "O", "O", "O", "O", "O", "O", "O", "O", "O", "O", "O", "O", "O", "O", "O", "O", "O", "Al", "Al", "Al", "Ga", "Ga", "Ga", "Al", "Al", "Al", "Ga", "Ga", "Ga", "Ga", "Ga", "Ga", "Ga", "Ga", "Ga", "Ga", "Ga", "Ga", "Ga", "Ga", "Ga"], "cell": [[14.736743, 0.0, 0.0], [0.0, 3.039, 0.0], [5.895142, 0.0, 28.125099]], "positions": [[3.142966, 0.0, 1.082797], [6.581917, 0.0, 5.841015], [10.020868, 0.0, 10.599233], [10.761556, 1.5195, 0.967357], [14.200507, 1.5195, 5.725575], [2.902715, 1.5195, 10.483793], [13.022119, 0.0, 0.982938], [1.724327, 0.0, 5.741156], [5.163278, 0.0, 10.499374], [5.770887, 1.5195, 1.218774], [9.209838, 1.5195, 5.976992], [12.648789, 1.5195, 10.73521], [8.31709, 0.0, 1.245027], [11.756041, 0.0, 6.003245], [15.194992, 0.0, 10.761463], [0.751216, 1.5195, 1.294077], [4.190167, 1.5195, 6.052295], [7.629118, 1.5195, 10.810513], [10.131412, 0.0, 3.400973], [13.570363, 0.0, 8.159191], [17.009314, 0.0, 12.917409], [2.50077, 1.5195, 3.550565], [5.939721, 1.5195, 8.308783], [9.378672, 1.5195, 13.067001], [4.975106, 0.0, 3.77176], [8.414057, 0.0, 8.529978], [11.853008, 0.0, 13.288196], [12.589579, 1.5195, 3.683745], [16.02853, 1.5195, 8.441963], [4.730738, 1.5195, 13.200181], [14.933724, 0.0, 3.734277], [3.635932, 0.0, 8.492495], [7.074883, 0.0, 13.250713], [7.403017, 1.5195, 3.688176], [10.841968, 1.5195, 8.446394], [14.280919, 1.5195, 13.204612], [5.056869, 0.0, 0.00844], [8.49582, 0.0, 4.766658], [11.934771, 0.0, 9.524876], [18.300312, 1.5195, 28.112613], [1.107378, 1.5195, 4.745732], [4.546329, 1.5195, 9.50395], [13.216237, 0.0, 4.727963], [16.655188, 0.0, 9.486181], [5.357396, 0.0, 14.244399], [5.628501, 1.5195, 4.768727], [9.067452, 1.5195, 9.526945], [12.506403, 1.5195, 14.285163], [14.64054, 0.0, 1.871549], [3.342748, 0.0, 6.629767], [6.781699, 0.0, 11.387985], [7.462175, 1.5195, 1.839308], [10.901126, 1.5195, 6.597526], [14.340077, 1.5195, 11.355744], [3.332753, 0.0, 2.942652], [6.771704, 0.0, 7.70087], [10.210655, 0.0, 12.459088], [10.978513, 1.5195, 2.815558], [14.417464, 1.5195, 7.573776], [3.119672, 1.5195, 12.331994], [13.695715, 0.0, 15.257213], [17.134059, 0.0, 19.874028], [5.83566, 0.0, 24.490843], [6.196497, 1.5195, 15.276666], [9.634841, 1.5195, 19.893481], [13.073185, 1.5195, 24.510296], [8.628772, 0.0, 15.293176], [12.067116, 0.0, 19.909991], [15.50546, 0.0, 24.526806], [16.031007, 1.5195, 15.225755], [4.732608, 1.5195, 19.84257], [8.170952, 1.5195, 24.459385], [3.834165, 0.0, 15.458122], [7.272509, 0.0, 20.074937], [10.710853, 0.0, 24.691752], [11.181932, 1.5195, 15.490108], [14.620276, 1.5195, 20.106923], [18.05862, 1.5195, 24.723738], [5.501143, 0.0, 17.708001], [8.939487, 0.0, 22.324816], [12.377831, 0.0, 26.941631], [12.890118, 1.5195, 17.676015], [16.328462, 1.5195, 22.29283], [19.766806, 1.5195, 26.909645], [15.443278, 0.0, 17.872947], [18.881622, 0.0, 22.489762], [7.583223, 0.0, 27.106577], [8.041043, 1.5195, 17.940368], [11.479387, 1.5195, 22.557183], [14.917731, 1.5195, 27.173998], [10.376335, 0.0, 17.908911], [13.814679, 0.0, 22.525726], [17.253023, 0.0, 27.142541], [17.875553, 1.5195, 17.889457], [6.577154, 1.5195, 22.506272], [10.015498, 1.5195, 27.123087], [15.370921, 0.0, 14.281126], [4.072522, 0.0, 18.897941], [7.510866, 0.0, 23.514756], [7.94279, 1.5195, 14.297186], [11.381134, 1.5195, 18.914001], [14.819478, 1.5195, 23.530816], [8.701129, 0.0, 18.884997], [12.139473, 0.0, 23.501812], [15.577817, 0.0, 28.118627], [16.129261, 1.5195, 18.868937], [19.567605, 1.5195, 23.485752], [8.269206, 1.5195, 28.102567], [10.301335, 0.0, 16.045328], [13.739679, 0.0, 20.662143], [17.178023, 0.0, 25.278958], [17.691802, 1.5195, 16.021399], [6.393403, 1.5195, 20.638214], [9.831747, 1.5195, 25.255029], [13.770715, 0.0, 17.120796], [17.209059, 0.0, 21.737611], [5.91066, 0.0, 26.354426], [6.380248, 1.5195, 17.144724], [9.818592, 1.5195, 21.761539], [13.256936, 1.5195, 26.378354]]}, "structure_after_relaxing_A": {"symbols": ["O", "O", "O", "O", "O", "O", "O", "O", "O", "O", "O", "O", "O", "O", "O", "O", "O", "O", "O", "O", "O", "O", "O", "O", "O", "O", "O", "O", "O", "O", "O", "O", "O", "O", "O", "O", "In", "In", "In", "Al", "Al", "Al", "Ga", "Ga", "Ga", "Ga", "Ga", "Ga", "Ga", "Ga", "Ga", "Ga", "Ga", "Ga", "Ga", "Ga", "Ga", "Ga", "Ga", "Ga", "O", "O", "O", "O", "O", "O", "O", "O", "O", "O", "O", "O", "O", "O", "O", "O", "O", "O", "O", "O", "O", "O", "O", "O", "O", "O", "O", "O", "O", "O", "O", "O", "O", "O", "O", "O", "Al", "Al", "Al", "Ga", "Ga", "Ga", "Al", "Al", "Al", "Ga", "Ga", "Ga", "Ga", "Ga", "Ga", "Ga", "Ga", "Ga", "Ga", "Ga", "Ga", "Ga", "Ga", "Ga"], "cell": [[14.736743, 0.0, 0.0], [0.0, 3.039, 0.0], [5.895142, 0.0, 28.125099]], "positions": [[3.152204, -0.0, 1.119536], [6.581917, 0.0, 5.841015], [10.035913, 0.0, 10.586455], [10.743475, 1.5195, 0.979593], [14.200507, 1.5195, 5.725575], [2.882145, 1.5195, 10.52952], [13.024771, -0.0, 1.005164], [1.724327, 0.0, 5.741156], [5.16733, 0.0, 10.476191], [5.80174, 1.5195, 1.222178], [9.209838, 1.5195, 5.976992], [12.669695, 1.5195, 10.755637], [8.389252, 0.0, 1.24656], [11.756041, 0.0, 6.003245], [15.183295, 0.0, 10.736458], [0.746097, 1.5195, 1.300172], [4.190167, 1.5195, 6.052295], [7.640096, 1.5195, 10.818375], [10.148022, -0.0, 3.422517], [13.570363, 0.0, 8.159191], [16.789803, -0.0, 13.000659], [2.500519, 1.5195, 3.558223], [5.939721, 1.5195, 8.308783], [9.445831, 1.5195, 13.034925], [4.986308, -0.0, 3.781326], [8.414057, 0.0, 8.529978], [11.956398, 0.0, 13.233107], [12.603308, 1.5195, 3.679777], [16.02853, 1.5195, 8.441963], [4.59109, 1.5195, 13.198272], [14.939854, -0.0, 3.742692], [3.635932, 0.0, 8.492495], [6.975031, -0.0, 13.228026], [7.416015, 1.5195, 3.67682], [10.841968, 1.5195, 8.446394], [14.456136, 1.5195, 13.244638], [5.050905, -0.0, 0.026598], [8.49582, 0.0, 4.766658], [11.950913, 0.0, 9.532816], [18.293318, 1.5195, 28.155071], [1.107378, 1.5195, 4.745732], [4.541161, 1.5195, 9.521385], [13.215936, -0.0, 4.736827], [16.655188, 0.0, 9.486181], [5.255048, -0.0, 14.229769], [5.640087, 1.5195, 4.775882], [9.067452, 1.5195, 9.526945], [12.658492, 1.5195, 14.200148], [14.644026, -0.0, 1.89287], [3.342748, 0.0, 6.629767], [6.773059, 0.0, 11.360305], [7.505846, 1.5195, 1.821491], [10.901126, 1.5195, 6.597526], [14.369205, 1.5195, 11.386235], [3.343163, -0.0, 2.975398], [6.771704, 0.0, 7.70087], [10.283823, 0.0, 12.437193], [10.981935, 1.5195, 2.829463], [14.417464, 1.5195, 7.573776], [2.933188, 1.5195, 12.409878], [13.687418, 0.0, 15.217139], [17.134059, 0.0, 19.874028], [5.817034, -0.0, 24.503014], [6.224001, 1.5195, 15.272024], [9.634841, 1.5195, 19.893481], [13.091346, 1.5195, 24.472696], [8.62822, 0.0, 15.271167], [12.067116, 0.0, 19.909991], [15.496289, -0.0, 24.551944], [16.023155, 1.5195, 15.187949], [4.732608, 1.5195, 19.84257], [8.148281, 1.5195, 24.441178], [3.777271, -0.0, 15.461559], [7.272509, 0.0, 20.074937], [10.718865, -0.0, 24.716097], [11.18696, 1.5195, 15.490013], [14.620276, 1.5195, 20.106923], [18.043142, 1.5195, 24.712409], [5.494964, 0.0, 17.698836], [8.939487, 0.0, 22.324816], [12.612119, 0.0, 26.867413], [12.896357, 1.5195, 17.671658], [16.328462, 1.5195, 22.29283], [19.689524, 1.5195, 26.936989], [15.436424, 0.0, 17.856425], [18.881622, 0.0, 22.489762], [7.464691, -0.0, 27.171948], [8.036199, 1.5195, 17.943878], [11.479387, 1.5195, 22.557183], [15.062373, 1.5195, 27.187237], [10.374514, 0.0, 17.902868], [13.814679, 0.0, 22.525726], [17.356459, 0.0, 27.166083], [17.866742, 1.5195, 17.893628], [6.577154, 1.5195, 22.506272], [9.821559, 1.5195, 27.080973], [15.369712, 0.0, 14.245236], [4.072522, 0.0, 18.897941], [7.494185, 0.0, 23.505811], [7.952338, 1.5195, 14.255432], [11.381134, 1.5195, 18.914001], [14.826027, 1.5195, 23.508389], [8.702571, 0.0, 18.87755], [12.139473, 0.0, 23.501812], [15.695207, 0.0, 28.139045], [16.119219, 1.5195, 18.859628], [19.567605, 1.5195, 23.485752], [8.111569, 1.5195, 28.185726], [10.297624, 0.0, 16.027189], [13.739679, 0.0, 20.662143], [17.18248, -0.0, 25.305783], [17.654295, 1.5195, 16.030272], [6.393403, 1.5195, 20.638214], [9.799505, 1.5195, 25.220494], [13.760608, 0.0, 17.083956], [17.209059, 0.0, 21.737611], [5.829539, -0.0, 26.374686], [6.381334, 1.5195, 17.137087], [9.818592, 1.5195, 21.761539], [13.457438, 1.5195, 26.302875]]}}, "run_times": ["r²SCAN relaxation of a strained layer in the DFT code, 2 runs (20 atoms): 30 to 108 s each on 16 vCPUs (Intel Xeon).", "r²SCAN bands and permittivity of a strained layer in the DFT code, 2 runs (20 atoms): 51 to 97 s each on 16 vCPUs (AMD EPYC, Intel Xeon).", "r²SCAN, HSE06, dielectric-dependent hybrid and spin–orbit levels of a strained layer in the DFT code, 2 runs (20 atoms): 80 to 83 s each on 16 vCPUs (AMD EPYC, Intel Xeon).", "r²SCAN relaxation of the superlattice (120 atoms): 118 s on 16 vCPUs (Intel Xeon)."]}